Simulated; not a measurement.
{"formula": "AgAlSe2", "space_group": "P-4m2", "property": "second-order optical susceptibility", "method": {"name": "r²SCAN perturbation theory to third order, for the electrons at low frequency with the ions held, on the structure from r²SCAN+rVV10", "program": "The DFT code for the response for the crystal's structure, with our own scripts for the figures over directions", "known_error": "In our tests on CdTe, ZnGeP₂, GaAs and ZnO, whose gaps in r²SCAN are under 1.5 eV, the largest entries were 1.2, 1.2, 1.35 and 3.2 times those measured with infrared light (ZnO's by Zu et al., arXiv:2304.14532), and a smaller entry was far rougher."}, "notes": ["The response has local fields but no excitons, and keeps r²SCAN's own gap, which is about 1.4 eV on its k-mesh, though a mesh can miss the band edges.", "d is half of χ⁽²⁾, in Voigt's notation with x, y and z along a, b and c. Symmetry, and Kleinman's at low frequency, gives the entries that aren't listed, and all change sign in the inverted crystal.", "A powder's d is Kurtz and Perry's root mean square over orientations, which ignores phase matching. The largest d is a size, without its sign.", "Miller's ratio is the powder's d over the cube of the mean linear susceptibility.", "The remaining notes are on the crystal's structure and ground state.", "r²SCAN+rVV10 puts Cu's and Ag's filled d levels too high, so such a compound's gap is typically 0.6 to 1.1 eV too narrow, and can close."], "values": {"powder_d_pm_per_V": 0.51, "largest_d_with_pump_and_harmonic_polarised_alike_pm_per_V": 0.7, "light_polarised_for_that_d": "at θ = 55° from z and φ = 0° from x", "d_pm_per_V": {"d31": -0.61}, "refractive_indices_for_light_polarised": {"across c": 2.446, "along c": 2.55}, "miller_ratio_pm_per_V": 0.004}, "measured": ["Measured on AgAlSe2 (chalcopyrite, I-42d): refractive index 2.47."], "structure": {"cell": {"a": 3.921, "c": 6.309}, "sites": [["Ag", "1a", 0, 0, 0], ["Al", "1c", 0.5, 0.5, 0.5], ["Se", "2g", 0, 0.5, 0.2788]], "relaxed_in": "r²SCAN+rVV10", "starting_structure": "a calculated one from the Alexandria database"}, "ground_state": {"method": "r²SCAN+rVV10", "program": "dft", "energy_above_hull_meV_per_atom": 36, "magnetic_order": "none"}, "notes_on_the_results": {"notes": ["The structure was relaxed with older ones.", "The remaining notes are on the crystal's structure and ground state.", "The crystal lies 36 meV per atom above another structure of this formula, a measured one (COD 1509160) in space group I-42d."]}, "run_times": {"this_property": ["r²SCAN DFPT Raman tensors and χ⁽²⁾ with their ground state (4 atoms, 144 k-points, further k-points of its own for the field's response): 5.0 min on 16 vCPUs (Intel Xeon)."]}}